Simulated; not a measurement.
{"formula": "La4SnSbS2", "space_group": "P2/m", "property": "Mössbauer parameters", "of": {"nucleus": "119Sn"}, "method": {"name": "r²SCAN+rVV10", "program": "dft", "known_error": "In our tests its isomer shifts missed 27 measured ones by 0.12 mm/s on average, and its splittings were typically a quarter off, and too large for tin(II)."}, "notes": ["The parameters are for atoms at rest. Velocities are for the γ ray of 23.87 keV. The splitting has the sign of eQVzz, for the excited level's tabulated quadrupole moment Q of −132 mb (Stone, IAEA, INDC(NDS)-0833, 2021).", "The isomer shift is against CaSnO₃ or SnO₂, from the density at the nucleus by a straight line that is fitted to the measured shifts of 27 sites. How well it ranks similar crystals hasn't been tested.", "Spin–orbit coupling is left out, which can move the gradients at and beside Sn and Sb. In our tests it moved some heavy elements' by next to nothing, and Bi's in Bi₂Se₃ by over half."], "structure": {"cell": {"a": 7.671, "b": 4.427, "c": 7.548, "beta": 109.74}, "sites": [["La", "2m", 0.2426, 0, 0.7333], ["La", "2n", 0.2541, 0.5, 0.2661], ["Sn", "1a", 0, 0, 0], ["Sb", "1e", 0.5, 0.5, 0], ["S", "1f", 0, 0.5, 0.5], ["S", "1g", 0.5, 0, 0.5]], "relaxed_in": "r²SCAN+rVV10", "starting_structure": "a guess, made by putting other elements into a known structure and scaling its cell"}, "values": {"sites": {"Sn": {"isomer_shift_mm_per_s": 2.01, "quadrupole_splitting_mm_per_s": 0.02}}}, "ground_state": {"method": "r²SCAN+rVV10", "program": "dft", "energy_above_hull_meV_per_atom": 57, "magnetic_order": "none"}, "notes_on_the_results": {"notes": ["At Sn, a coarser mesh of k-points changes the quadrupole splitting by 0.01 mm/s.", "At Sn the asymmetry is so near 1 that the quadrupole splitting and Vzz have no sign.", "So its gradient, in 10²¹ V/m², isn't given as a value: Vzz = ±0.178 and η = 0.99.", "By Löwdin's projections, Sn's valence shell holds 1.38 s and 3.17 p electrons, of which the p orbital along the axis of Vzz holds 1.05 electrons, and the two across it 1.06 each on average. These counts move charge from anions to cations, so they compare only between sites with like neighbours, and to about 0.03 electron. In our tests an imbalance of under 0.2 electron followed the gradient poorly. In a few test crystals an s electron was worth about +3.6 mm/s of shift, and a p electron −0.4."]}, "run_times": {"this_property": ["r²SCAN+rVV10 single point with electric field gradients, 2 runs (8 atoms): 11 s (840 k-points) and 38 s (1,764 k-points) on 16 vCPUs.", "r²SCAN+rVV10 single point (8 atoms, 384 k-points): 20 s on 16 vCPUs (Intel Xeon).", "Together these used 18 vCPU-minutes."]}}